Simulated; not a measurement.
{"formula": "Pt3CrO8", "space_group": "P6_3mc", "property": "band gap", "method": {"name": "HSE06, without phonons or spin–orbit coupling", "program": "dft", "known_error": "In our tests on 44 magnetic insulators of 3d metals, HSE06 missed the measured gap, mostly an edge of absorption, by 0.7 eV on average, and was usually too wide."}, "notes": ["The least direct gap is taken within one spin.", "HSE06's band edges were sought on its k-mesh, at points where the ground state's bands lie at or near their edges, and where its own levels pointed to a narrower gap. So a place that symmetry doesn't fix is usually taken from those bands, and is only rough.", "HSE06 can hold up moments and open a false gap in a compound that is really a metal, as many with one d electron or a mixed valence are.", "HSE06 with spin–orbit coupling isn't set up here for magnets.", "Spin–orbit coupling, which is left out, may change this gap.", "Coordinates of k are in the reciprocal axes of the conventional cell.", "The remaining notes are on the crystal's structure and ground state.", "Without a U, r²SCAN can turn an insulating oxide or halide with moments into a metal.", "r²SCAN can give a metal moments that are too large, or that the real one lacks, and can choose the wrong order."], "caution": "The crystal's structure or ground state is in some doubt; see the notes after the results.", "structure": {"cell": {"a": 6.091, "c": 8.601}, "sites": [["Pt", "6c", 0.1678, 0.8322, 0], ["Cr", "2b", "1/3", "2/3", 0.2881], ["O", "2a", 0, 0, 0.1124], ["O", "2b", "1/3", "2/3", 0.8863], ["O", "6c", 0.1683, 0.8317, 0.3861], ["O", "6c", 0.4754, 0.5246, 0.1339]], "relaxed_in": "r²SCAN", "starting_structure": "a calculated one from the Alexandria database"}, "values": {"band_gap_eV": 0.84, "gap_type": "indirect", "valence_top_at": "H", "conduction_bottom_at": "near k = (0.2, 0.2, 0)", "least_direct_gap_eV": 0.95, "least_direct_gap_at": "near k = (0.26, 0.23, 0)", "band_gap_with_spin_orbit_eV": null}, "ground_state": {"method": "r²SCAN", "program": "dft", "energy_above_hull_meV_per_atom": 106, "band_gap_eV": 0.0, "band_gap_with_spin_orbit_eV": 0.0, "magnetic_order": "ferromagnetic", "kind_of_order_is_decided_in_this_method": false}, "notes_on_the_results": {"notes": ["Both edges belong to the majority spin.", "The structure was relaxed as a metal's, since r²SCAN leaves it no gap.", "The remaining notes are on the crystal's structure and ground state.", "The magnetic order is undecided, since the lowest states are too close to rank with confidence.", "The Cr ions lie on a symmetry axis and, by a rough count from the net moment, may have their d level partly filled, and no run started from a Jahn–Teller distortion that alternates from ion to ion. So r²SCAN could have missed a gap that needs such a distortion, or an order of the orbitals or charges."]}, "run_times": {"this_property": ["HSE06 single point with band energies, 3 runs (24 atoms, 100 k-points, spin-polarised): from 2.4 min (bands at 7 k-points) to 3.2 min (bands at 6 k-points) on 32 vCPUs (AMD EPYC), summing to 8.4 min.", "PBEsol+U single point, 6 runs (24 atoms, 18 k-points, spin-polarised): 18 to 30 s each on 4 vCPUs (AMD EPYC), summing to 2.5 min.", "PBEsol+U search for the lowest filling of the orbitals (24 atoms, 18 k-points, spin-polarised, light settings): 1.9 min on 4 vCPUs (AMD EPYC).", "HSE06 single point with band energies (24 atoms, 100 k-points, bands at 6 k-points, spin-polarised): 6.2 min on 32 vCPUs (AMD EPYC).", "Together these used 8.1 vCPU-hours."]}}